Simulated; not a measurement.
{"formula": "Li5CrO4", "space_group": "P2/m", "property": "magnetic ordering temperature, exchange couplings and magnons", "method": {"name": "r²SCAN+U (U = 1 eV on Cr) fit to collinear orders' energies, with a classical Monte Carlo", "program": "The DFT code and UppASD 6.0.2", "known_error": "On oxides and fluorides with a U it was mostly too low, and came within a quarter of the measured ordering temperature for 7 of 9 in our first test but only 1 of 11 in a second, where it gave 0.1 to 2 times the measured one, and it was far too high for a ferromagnetic iodide."}, "notes": ["The couplings are from the energies of collinear orders, with the relaxed crystal held. 20 runs were made, in cells of up to 40 atoms. The k-meshes have 30 to 70 points.", "The magnons are from linear spin-wave theory without anisotropy.", "The Curie–Weiss temperature is much rougher than an ordering temperature, and can have the wrong sign where couplings compete.", "A coupling's neighbours are the number of such pairs that an atom of its first site has, on average.", "With the same couplings, quantum spins S would have mean-field and Curie–Weiss temperatures (S + 1)/S times as large as these classical ones.", "With a U the couplings and magnons may still be too strong. Classical spins order too low, which can hide that in the temperature.", "The remaining notes are on the crystal's structure and ground state.", "In our tests on oxides, the gap in r²SCAN with a U missed measured ones by 0.5 eV on average, and was about as often too wide as too narrow.", "r²SCAN+U can choose the wrong magnetic order, or give one to a crystal that really has none."], "values": {"neel_temperature_K": 8.9, "mean_field_temperature_K": 21, "curie_weiss_temperature_K": -23, "model_keeps_the_order": true, "magnon_bandwidth_meV": 3.1, "fastest_magnon_speed_km_per_s": 1.3, "slowest_magnon_speed_km_per_s": 0.66, "mean_spins_with_what_they_induce_μB": {"Cr": 3.0}, "chief_couplings": [{"pair": "Cr–Cr", "distance_Å": 3.06, "neighbours": 2, "spins": "opposed", "J_meV": -2.59}, {"pair": "Cr–Cr", "distance_Å": 5.01, "neighbours": 2, "spins": "opposed", "J_meV": 0.07}, {"pair": "Cr–Cr", "distance_Å": 5.87, "neighbours": 4, "spins": "parallel", "J_meV": 0.09}, {"pair": "Cr–Cr", "distance_Å": 6.1, "neighbours": 4, "spins": "opposed", "J_meV": -0.12}, {"pair": "Cr–Cr", "distance_Å": 6.12, "neighbours": 2, "spins": "parallel", "J_meV": -0.34}, {"pair": "Cr–Cr", "distance_Å": 7.19, "neighbours": 2, "spins": "opposed", "J_meV": -0.06}]}, "structure": {"cell": {"a": 5.012, "b": 3.061, "c": 5.273, "beta": 91.38}, "sites": [["Li", "1a", 0, 0, 0], ["Li", "2m", 0.3758, 0, 0.6751], ["Li", "2n", 0.341, 0.5, 0.1511], ["Cr", "1f", 0, 0.5, 0.5], ["O", "2m", 0.2203, 0, 0.3453], ["O", "2n", 0.2442, 0.5, 0.8123]], "relaxed_in": "r²SCAN+U (U = 1 eV on Cr)", "starting_structure": "a calculated one from the Open Quantum Materials Database"}, "ground_state": {"method": "r²SCAN+U", "program": "dft", "energy_above_hull_meV_per_atom": 46, "magnetic_order": "antiferromagnetic"}, "notes_on_the_results": {"notes": ["They are fitted to E = −Σ J e·e over pairs of unit vectors, so a positive J favours parallel spins. There are 7 couplings, out to 7.2 Å, which take in those of longer bonds. Of the couplings, 1 is too small to tell from none, and taken as none. The fit misses the energies by 0.01 meV per spin, where those energies span 6.0 meV per spin.", "All of one atom's couplings add up to: Cr +5.31 meV. In such a sum each counts as positive where it favours this order. In the model, parallel spins lie 5.6 meV per spin above this order, with the structure held.", "In the model this order is stable against every small turn, so no spiral, canting or other order lies lower."]}, "run_times": {"this_property": ["r²SCAN+U single point, 14 runs (20 atoms, spin-polarised): from 12 s (50 k-points) to 18 s (70 k-points) on 4 vCPUs (Intel Xeon), summing to 3.5 min.", "r²SCAN+U single point, 6 runs (40 atoms, spin-polarised): from 6 s (36 k-points) to 12 s (30 k-points) on 16 vCPUs, summing to 51 s.", "UppASD, classical Heisenberg Monte Carlo temperature scan with the model's ground state and spin waves (2 spins and 16 couplings per cell, supercells of some thousands of spins): 22 s on 16 vCPUs (AMD EPYC).", "Together these used 34 vCPU-minutes."]}}